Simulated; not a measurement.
{"formula": "Rb2NaLiTe2", "space_group": "Ibam", "property": "band gap", "method": {"name": "HSE06, without phonons or spin–orbit coupling, but for the values that name the coupling", "program": "dft", "known_error": "In our tests on 150 semiconductors to which it gave 1 to 4 eV, HSE06 missed the measured gap by 0.3 eV on average, and was up to about 1 eV too narrow in ionic ones."}, "notes": ["The change that spin–orbit coupling makes to the gap is from HSE06 made self-consistent with it.", "In our tests on 16 gaps under 4 eV, HSE06 with the coupling was 0.2 eV narrower than measured on average, and it can be 1 eV narrower in an ionic crystal.", "Coordinates of k are in the reciprocal axes of the conventional cell."], "values": {"band_gap_eV": 2.98, "gap_type": "indirect", "valence_top_at": "zone-boundary point k = (0, 1, 0)", "conduction_bottom_at": "Γ", "least_direct_gap_eV": 3.02, "least_direct_gap_at": "Γ", "band_gap_with_spin_orbit_eV": 2.72, "least_direct_gap_with_spin_orbit_eV": 2.75}, "structure": {"cell": {"a": 7.17, "b": 16.059, "c": 7.134}, "sites": [["Rb", "8j", 0.2463, 0.1697, 0], ["Na", "4a", 0, 0, 0.25], ["Li", "4b", 0.5, 0, 0.25], ["Te", "8j", 0.2314, 0.3997, 0]], "relaxed_in": "r²SCAN+rVV10", "starting_structure": "a calculated one from the Alexandria database"}, "ground_state": {"method": "r²SCAN+rVV10", "program": "dft", "energy_above_hull_meV_per_atom": 8, "band_gap_eV": 2.69, "band_gap_with_spin_orbit_eV": 2.45, "magnetic_order": "none"}, "run_times": {"this_property": ["HSE06 single point with band energies, 2 runs (12 atoms): 8 s (9 k-points, bands at 1 k-point) and 15 s (32 k-points, bands at 3 k-points) on 16 vCPUs.", "HSE06+SOC single point with band energies (12 atoms, 9 k-points, bands at 1 k-point): 63 s on 16 vCPUs (Intel Xeon).", "Together these used 23 vCPU-minutes."]}}